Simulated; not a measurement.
{"formula": "NaB(OH)4", "space_group": "P2_1/c", "property": "infrared spectrum", "method": {"name": "r²SCAN+rVV10, from the harmonic vibrations at Γ and the Born charges, with the response to a field in r²SCAN", "program": "dft", "known_error": "In our tests of r²SCAN on 200 measured infrared and Raman lines of 41 crystals, half of the frequencies were within 1.6% and nine in ten within 7%, soft ones worst, but no intensity was compared with a measurement."}, "notes": ["By symmetry, the optical modes are 30Ag + 30Bg, seen in Raman spectra alone; and 29Au + 28Bu, seen in infrared spectra alone.", "Only a few kinds of bond are examined in naming a mode's motion, so it may also stretch others.", "The lines are at their harmonic, transverse frequencies. Stability away from Γ wasn't calculated. Intensities are areas, averaged over directions and for a mole of the formula as it's written. A relative one has the largest as 100, and is null where symmetry forbids the line. Brackets give the direction of the field that is absorbed. Only the main shares of the kinetic energy are given.", "Harmonic stretches of bonds to H lie several per cent above the real ones.", "The remaining notes are on the crystal's structure and ground state.", "The gap in r²SCAN+rVV10 is typically 20 to 30% too narrow, by our tests."], "caution": "Some of these results are doubtful; see the notes after them.", "structure": {"cell": {"a": 6.071, "b": 10.297, "c": 5.808, "beta": 112.44}, "sites": [["Na", "4e", 0.2438, 0.0205, 0.2521], ["H", "4e", -0.0255, 0.621, 0.9204], ["H", "4e", 0.1349, 0.6903, 0.4295], ["H", "4e", 0.3872, 0.0919, 0.8506], ["H", "4e", 0.489, 0.7521, 0.3599], ["B", "4e", 0.2763, 0.5918, 0.2244], ["O", "4e", 0.1422, 0.5983, 0.3858], ["O", "4e", 0.1421, 0.6458, 0.9747], ["O", "4e", 0.3323, 0.0457, 0.6909], ["O", "4e", 0.4917, 0.161, 0.1657]], "relaxed_in": "r²SCAN+rVV10", "starting_structure": "a measured one from the Crystallography Open Database"}, "values": {"infrared_active_lines": 57, "strongest_line_cm-1": 3284, "its_intensity_km_per_mol": 1490, "total_intensity_km_per_mol": 7208, "highest_polar_longitudinal_frequency_cm-1": 3784, "lines": [{"frequency_cm-1": 27, "symmetry": "Au (∥ b)", "relative_intensity": 0, "raman_active": false, "kinetic_energy": "O 64%, Na 22%", "motion": "shifts H₄BO₄ groups"}, {"frequency_cm-1": 63, "symmetry": "Au (∥ b)", "relative_intensity": 0, "raman_active": false, "kinetic_energy": "O 62%, Na 24%", "motion": "shifts H₄BO₄ groups"}, {"frequency_cm-1": 121, "symmetry": "Bg", "relative_intensity": null, "raman_active": true, "kinetic_energy": "O 75%"}, {"frequency_cm-1": 128, "symmetry": "Bu (⊥ b)", "relative_intensity": 0, "raman_active": false, "kinetic_energy": "O 57%, Na 35%"}, {"frequency_cm-1": 130, "symmetry": "Bg", "relative_intensity": null, "raman_active": true, "kinetic_energy": "O 57%, Na 36%"}, {"frequency_cm-1": 131, "symmetry": "Ag", "relative_intensity": null, "raman_active": true, "kinetic_energy": "O 55%, Na 39%"}, {"frequency_cm-1": 132, "symmetry": "Au (∥ b)", "relative_intensity": 0, "raman_active": false, "kinetic_energy": "O 64%, Na 30%", "motion": "turns H₄BO₄ groups"}, {"frequency_cm-1": 137, "symmetry": "Ag", "relative_intensity": null, "raman_active": true, "kinetic_energy": "O 65%, Na 27%"}, {"frequency_cm-1": 142, "symmetry": "Bu (⊥ b)", "relative_intensity": 1, "raman_active": false, "kinetic_energy": "O 65%, Na 29%"}, {"frequency_cm-1": 145, "symmetry": "Ag", "relative_intensity": null, "raman_active": true, "kinetic_energy": "O 46%, Na 45%"}, {"frequency_cm-1": 148, "symmetry": "Ag", "relative_intensity": null, "raman_active": true, "kinetic_energy": "O 85%"}, {"frequency_cm-1": 149, "symmetry": "Bg", "relative_intensity": null, "raman_active": true, "kinetic_energy": "O 48%, Na 41%"}, {"frequency_cm-1": 161, "symmetry": "Bg", "relative_intensity": null, "raman_active": true, "kinetic_energy": "O 63%, Na 23%", "motion": "shifts H₄BO₄ groups"}, {"frequency_cm-1": 174, "symmetry": "Au (∥ b)", "relative_intensity": 1, "raman_active": false, "kinetic_energy": "O 76%, Na 19%", "motion": "turns H₄BO₄ groups"}, {"frequency_cm-1": 175, "symmetry": "Bg", "relative_intensity": null, "raman_active": true, "kinetic_energy": "O 79%"}, {"frequency_cm-1": 180, "symmetry": "Ag", "relative_intensity": null, "raman_active": true, "kinetic_energy": "O 67%, Na 24%"}, {"frequency_cm-1": 182, "symmetry": "Bu (⊥ b)", "relative_intensity": 2, "raman_active": false, "kinetic_energy": "O 57%, Na 39%"}, {"frequency_cm-1": 200, "symmetry": "Bg", "relative_intensity": null, "raman_active": true, "kinetic_energy": "O 56%, Na 37%"}, {"frequency_cm-1": 209, "symmetry": "Au (∥ b)", "relative_intensity": 1, "raman_active": false, "kinetic_energy": "Na 66%, O 26%"}, {"frequency_cm-1": 213, "symmetry": "Ag", "relative_intensity": null, "raman_active": true, "kinetic_energy": "O 76%", "motion": "shifts H₄BO₄ groups"}, {"frequency_cm-1": 221, "symmetry": "Ag", "relative_intensity": null, "raman_active": true, "kinetic_energy": "Na 48%, O 45%"}, {"frequency_cm-1": 231, "symmetry": "Bu (⊥ b)", "relative_intensity": 5, "raman_active": false, "kinetic_energy": "O 69%, Na 25%", "motion": "turns H₄BO₄ groups"}, {"frequency_cm-1": 237, "symmetry": "Au (∥ b)", "relative_intensity": 0, "raman_active": false, "kinetic_energy": "O 50%, Na 47%"}, {"frequency_cm-1": 241, "symmetry": "Bu (⊥ b)", "relative_intensity": 2, "raman_active": false, "kinetic_energy": "O 59%, Na 37%"}, {"frequency_cm-1": 245, "symmetry": "Bg", "relative_intensity": null, "raman_active": true, "kinetic_energy": "Na 64%, O 33%"}, {"frequency_cm-1": 256, "symmetry": "Bg", "relative_intensity": null, "raman_active": true, "kinetic_energy": "O 86%", "motion": "turns H₄BO₄ groups"}, {"frequency_cm-1": 257, "symmetry": "Ag", "relative_intensity": null, "raman_active": true, "kinetic_energy": "O 51%, Na 40%"}, {"frequency_cm-1": 258, "symmetry": "Bu (⊥ b)", "relative_intensity": 0, "raman_active": false, "kinetic_energy": "O 58%, Na 26%"}, {"frequency_cm-1": 271, "symmetry": "Au (∥ b)", "relative_intensity": 1, "raman_active": false, "kinetic_energy": "O 73%, Na 16%", "motion": "turns H₄BO₄ groups"}, {"frequency_cm-1": 279, "symmetry": "Bg", "relative_intensity": null, "raman_active": true, "kinetic_energy": "Na 61%, O 36%"}, {"frequency_cm-1": 283, "symmetry": "Ag", "relative_intensity": null, "raman_active": true, "kinetic_energy": "Na 54%, O 43%"}, {"frequency_cm-1": 297, "symmetry": "Bu (⊥ b)", "relative_intensity": 1, "raman_active": false, "kinetic_energy": "Na 59%, O 33%"}, {"frequency_cm-1": 302, "symmetry": "Au (∥ b)", "relative_intensity": 0, "raman_active": false, "kinetic_energy": "Na 49%, O 44%"}, {"frequency_cm-1": 367, "symmetry": "Ag", "relative_intensity": null, "raman_active": true, "kinetic_energy": "O 50%, H 46%", "motion": "bends H₄BO₄ groups"}, {"frequency_cm-1": 397, "symmetry": "Bu (⊥ b)", "relative_intensity": 8, "raman_active": false, "kinetic_energy": "O 53%, H 46%", "motion": "bends H₄BO₄ groups"}, {"frequency_cm-1": 397, "symmetry": "Ag", "relative_intensity": null, "raman_active": true, "kinetic_energy": "O 79%", "motion": "bends H₄BO₄ groups"}, {"frequency_cm-1": 403, "symmetry": "Bg", "relative_intensity": null, "raman_active": true, "kinetic_energy": "O 85%", "motion": "bends H₄BO₄ groups"}, {"frequency_cm-1": 418, "symmetry": "Au (∥ b)", "relative_intensity": 0, "raman_active": false, "kinetic_energy": "O 86%", "motion": "bends H₄BO₄ groups"}, {"frequency_cm-1": 421, "symmetry": "Bg", "relative_intensity": null, "raman_active": true, "kinetic_energy": "O 83%", "motion": "bends H₄BO₄ groups"}, {"frequency_cm-1": 422, "symmetry": "Bu (⊥ b)", "relative_intensity": 6, "raman_active": false, "kinetic_energy": "O 54%, H 44%", "motion": "bends H₄BO₄ groups"}, {"frequency_cm-1": 430, "symmetry": "Au (∥ b)", "relative_intensity": 0, "raman_active": false, "kinetic_energy": "O 84%", "motion": "bends H₄BO₄ groups"}, {"frequency_cm-1": 437, "symmetry": "Bu (⊥ b)", "relative_intensity": 6, "raman_active": false, "kinetic_energy": "O 80%, H 19%", "motion": "bends H₄BO₄ groups"}, {"frequency_cm-1": 449, "symmetry": "Ag", "relative_intensity": null, "raman_active": true, "kinetic_energy": "O 53%, H 44%", "motion": "bends H₄BO₄ groups"}, {"frequency_cm-1": 505, "symmetry": "Bg", "relative_intensity": null, "raman_active": true, "kinetic_energy": "O 63%, H 30%", "motion": "bends H₄BO₄ groups"}, {"frequency_cm-1": 512, "symmetry": "Au (∥ b)", "relative_intensity": 0, "raman_active": false, "kinetic_energy": "O 78%", "motion": "bends H₄BO₄ groups"}, {"frequency_cm-1": 515, "symmetry": "Ag", "relative_intensity": null, "raman_active": true, "kinetic_energy": "O 78%, H 16%", "motion": "bends H₄BO₄ groups"}, {"frequency_cm-1": 517, "symmetry": "Bu (⊥ b)", "relative_intensity": 0, "raman_active": false, "kinetic_energy": "O 84%", "motion": "bends H₄BO₄ groups"}, {"frequency_cm-1": 523, "symmetry": "Au (∥ b)", "relative_intensity": 0, "raman_active": false, "kinetic_energy": "O 70%, H 23%", "motion": "bends H₄BO₄ groups"}, {"frequency_cm-1": 524, "symmetry": "Bg", "relative_intensity": null, "raman_active": true, "kinetic_energy": "O 69%, H 25%", "motion": "bends H₄BO₄ groups"}, {"frequency_cm-1": 531, "symmetry": "Ag", "relative_intensity": null, "raman_active": true, "kinetic_energy": "O 81%", "motion": "bends H₄BO₄ groups"}, {"frequency_cm-1": 534, "symmetry": "Bg", "relative_intensity": null, "raman_active": true, "kinetic_energy": "O 76%, H 18%", "motion": "bends H₄BO₄ groups"}, {"frequency_cm-1": 539, "symmetry": "Bu (⊥ b)", "relative_intensity": 1, "raman_active": false, "kinetic_energy": "O 84%", "motion": "bends H₄BO₄ groups"}, {"frequency_cm-1": 544, "symmetry": "Au (∥ b)", "relative_intensity": 0, "raman_active": false, "kinetic_energy": "O 82%", "motion": "bends H₄BO₄ groups"}, {"frequency_cm-1": 550, "symmetry": "Bu (⊥ b)", "relative_intensity": 0, "raman_active": false, "kinetic_energy": "O 83%", "motion": "bends H₄BO₄ groups"}, {"frequency_cm-1": 560, "symmetry": "Ag", "relative_intensity": null, "raman_active": true, "kinetic_energy": "O 84%", "motion": "bends H₄BO₄ groups"}, {"frequency_cm-1": 587, "symmetry": "Bg", "relative_intensity": null, "raman_active": true, "kinetic_energy": "O 51%, H 47%", "motion": "bends H₄BO₄ groups"}, {"frequency_cm-1": 589, "symmetry": "Au (∥ b)", "relative_intensity": 4, "raman_active": false, "kinetic_energy": "H 59%, O 40%", "motion": "bends H₄BO₄ groups"}, {"frequency_cm-1": 737, "symmetry": "Bu (⊥ b)", "relative_intensity": 4, "raman_active": false, "kinetic_energy": "O 56%, H 43%", "motion": "stretches B–O symmetrically"}, {"frequency_cm-1": 741, "symmetry": "Ag", "relative_intensity": null, "raman_active": true, "kinetic_energy": "O 72%, H 25%", "motion": "stretches B–O symmetrically"}, {"frequency_cm-1": 742, "symmetry": "Bg", "relative_intensity": null, "raman_active": true, "kinetic_energy": "O 87%", "motion": "stretches B–O symmetrically"}, {"frequency_cm-1": 742, "symmetry": "Au (∥ b)", "relative_intensity": 0, "raman_active": false, "kinetic_energy": "O 82%, H 17%", "motion": "stretches B–O symmetrically"}, {"frequency_cm-1": 758, "symmetry": "Ag", "relative_intensity": null, "raman_active": true, "kinetic_energy": "H 73%, O 25%", "motion": "bends H₄BO₄ groups"}, {"frequency_cm-1": 764, "symmetry": "Bu (⊥ b)", "relative_intensity": 7, "raman_active": false, "kinetic_energy": "H 57%, O 42%", "motion": "bends H₄BO₄ groups"}, {"frequency_cm-1": 774, "symmetry": "Au (∥ b)", "relative_intensity": 10, "raman_active": false, "kinetic_energy": "H 80%, O 19%", "motion": "bends H₄BO₄ groups"}, {"frequency_cm-1": 809, "symmetry": "Bg", "relative_intensity": null, "raman_active": true, "kinetic_energy": "H 89%", "motion": "bends H₄BO₄ groups"}, {"frequency_cm-1": 815, "symmetry": "Bg", "relative_intensity": null, "raman_active": true, "kinetic_energy": "H 84%", "motion": "bends H₄BO₄ groups"}, {"frequency_cm-1": 825, "symmetry": "Ag", "relative_intensity": null, "raman_active": true, "kinetic_energy": "H 70%, O 16%", "motion": "bends H₄BO₄ groups"}, {"frequency_cm-1": 826, "symmetry": "Au (∥ b)", "relative_intensity": 4, "raman_active": false, "kinetic_energy": "H 89%", "motion": "bends H₄BO₄ groups"}, {"frequency_cm-1": 837, "symmetry": "Bu (⊥ b)", "relative_intensity": 5, "raman_active": false, "kinetic_energy": "H 89%", "motion": "bends H₄BO₄ groups"}, {"frequency_cm-1": 853, "symmetry": "Ag", "relative_intensity": null, "raman_active": true, "kinetic_energy": "H 55%, B 23%, O 21%", "motion": "bends H₄BO₄ groups"}, {"frequency_cm-1": 874, "symmetry": "Au (∥ b)", "relative_intensity": 15, "raman_active": false, "kinetic_energy": "B 42%, H 36%, O 22%", "motion": "stretches B–O antisymmetrically"}, {"frequency_cm-1": 886, "symmetry": "Bg", "relative_intensity": null, "raman_active": true, "kinetic_energy": "H 48%, B 36%, O 16%"}, {"frequency_cm-1": 893, "symmetry": "Bu (⊥ b)", "relative_intensity": 0, "raman_active": false, "kinetic_energy": "H 71%, B 19%", "motion": "bends H₄BO₄ groups"}, {"frequency_cm-1": 901, "symmetry": "Au (∥ b)", "relative_intensity": 8, "raman_active": false, "kinetic_energy": "H 62%, B 23%", "motion": "bends H₄BO₄ groups"}, {"frequency_cm-1": 927, "symmetry": "Bg", "relative_intensity": null, "raman_active": true, "kinetic_energy": "H 49%, B 31%, O 20%"}, {"frequency_cm-1": 928, "symmetry": "Ag", "relative_intensity": null, "raman_active": true, "kinetic_energy": "H 52%, B 35%", "motion": "bends H₄BO₄ groups"}, {"frequency_cm-1": 944, "symmetry": "Bu (⊥ b)", "relative_intensity": 33, "raman_active": false, "kinetic_energy": "B 45%, H 29%, O 26%", "motion": "stretches B–O antisymmetrically"}, {"frequency_cm-1": 957, "symmetry": "Bg", "relative_intensity": null, "raman_active": true, "kinetic_energy": "H 41%, B 40%, O 19%", "motion": "stretches B–O antisymmetrically"}, {"frequency_cm-1": 965, "symmetry": "Bu (⊥ b)", "relative_intensity": 12, "raman_active": false, "kinetic_energy": "B 60%, H 22%, O 18%", "motion": "stretches B–O antisymmetrically"}, {"frequency_cm-1": 978, "symmetry": "Ag", "relative_intensity": null, "raman_active": true, "kinetic_energy": "B 59%, O 22%, H 19%", "motion": "stretches B–O antisymmetrically"}, {"frequency_cm-1": 979, "symmetry": "Au (∥ b)", "relative_intensity": 0, "raman_active": false, "kinetic_energy": "H 50%, B 36%"}, {"frequency_cm-1": 987, "symmetry": "Ag", "relative_intensity": null, "raman_active": true, "kinetic_energy": "H 57%, B 30%", "motion": "bends H₄BO₄ groups"}, {"frequency_cm-1": 998, "symmetry": "Au (∥ b)", "relative_intensity": 4, "raman_active": false, "kinetic_energy": "B 63%, H 20%, O 18%", "motion": "stretches B–O antisymmetrically"}, {"frequency_cm-1": 1003, "symmetry": "Bu (⊥ b)", "relative_intensity": 9, "raman_active": false, "kinetic_energy": "H 57%, B 28%", "motion": "bends H₄BO₄ groups"}, {"frequency_cm-1": 1005, "symmetry": "Bg", "relative_intensity": null, "raman_active": true, "kinetic_energy": "B 47%, H 37%, O 16%", "motion": "stretches B–O antisymmetrically"}, {"frequency_cm-1": 1059, "symmetry": "Bg", "relative_intensity": null, "raman_active": true, "kinetic_energy": "H 50%, B 34%, O 16%", "motion": "bends H₄BO₄ groups"}, {"frequency_cm-1": 1082, "symmetry": "Au (∥ b)", "relative_intensity": 5, "raman_active": false, "kinetic_energy": "H 57%, B 30%", "motion": "bends H₄BO₄ groups"}, {"frequency_cm-1": 1099, "symmetry": "Bu (⊥ b)", "relative_intensity": 30, "raman_active": false, "kinetic_energy": "H 46%, B 38%, O 16%"}, {"frequency_cm-1": 1106, "symmetry": "Ag", "relative_intensity": null, "raman_active": true, "kinetic_energy": "H 53%, B 30%, O 16%", "motion": "bends H₄BO₄ groups"}, {"frequency_cm-1": 1228, "symmetry": "Bu (⊥ b)", "relative_intensity": 22, "raman_active": false, "kinetic_energy": "H 78%", "motion": "bends H₄BO₄ groups"}, {"frequency_cm-1": 1241, "symmetry": "Ag", "relative_intensity": null, "raman_active": true, "kinetic_energy": "H 79%", "motion": "bends H₄BO₄ groups"}, {"frequency_cm-1": 1242, "symmetry": "Au (∥ b)", "relative_intensity": 3, "raman_active": false, "kinetic_energy": "H 84%", "motion": "bends H₄BO₄ groups"}, {"frequency_cm-1": 1255, "symmetry": "Bg", "relative_intensity": null, "raman_active": true, "kinetic_energy": "H 79%", "motion": "bends H₄BO₄ groups"}, {"frequency_cm-1": 1257, "symmetry": "Au (∥ b)", "relative_intensity": 2, "raman_active": false, "kinetic_energy": "H 76%, B 16%", "motion": "bends H₄BO₄ groups"}, {"frequency_cm-1": 1259, "symmetry": "Bu (⊥ b)", "relative_intensity": 3, "raman_active": false, "kinetic_energy": "H 78%", "motion": "bends H₄BO₄ groups"}, {"frequency_cm-1": 1286, "symmetry": "Ag", "relative_intensity": null, "raman_active": true, "kinetic_energy": "H 81%", "motion": "bends H₄BO₄ groups"}, {"frequency_cm-1": 1299, "symmetry": "Bg", "relative_intensity": null, "raman_active": true, "kinetic_energy": "H 80%", "motion": "bends H₄BO₄ groups"}, {"frequency_cm-1": 1315, "symmetry": "Ag", "relative_intensity": null, "raman_active": true, "kinetic_energy": "H 83%", "motion": "bends H₄BO₄ groups"}, {"frequency_cm-1": 1315, "symmetry": "Bu (⊥ b)", "relative_intensity": 1, "raman_active": false, "kinetic_energy": "H 79%", "motion": "bends H₄BO₄ groups"}, {"frequency_cm-1": 1329, "symmetry": "Au (∥ b)", "relative_intensity": 10, "raman_active": false, "kinetic_energy": "H 81%", "motion": "bends H₄BO₄ groups"}, {"frequency_cm-1": 1341, "symmetry": "Bg", "relative_intensity": null, "raman_active": true, "kinetic_energy": "H 82%", "motion": "bends H₄BO₄ groups"}, {"frequency_cm-1": 3268, "symmetry": "Ag", "relative_intensity": null, "raman_active": true, "kinetic_energy": "H 94%", "motion": "stretches O–H"}, {"frequency_cm-1": 3269, "symmetry": "Bu (⊥ b)", "relative_intensity": 13, "raman_active": false, "kinetic_energy": "H 94%", "motion": "stretches O–H"}, {"frequency_cm-1": 3284, "symmetry": "Au (∥ b)", "relative_intensity": 100, "raman_active": false, "kinetic_energy": "H 94%", "motion": "stretches O–H"}, {"frequency_cm-1": 3336, "symmetry": "Bg", "relative_intensity": null, "raman_active": true, "kinetic_energy": "H 94%", "motion": "stretches O–H"}, {"frequency_cm-1": 3401, "symmetry": "Ag", "relative_intensity": null, "raman_active": true, "kinetic_energy": "H 94%", "motion": "stretches O–H"}, {"frequency_cm-1": 3408, "symmetry": "Bg", "relative_intensity": null, "raman_active": true, "kinetic_energy": "H 94%", "motion": "stretches O–H"}, {"frequency_cm-1": 3410, "symmetry": "Au (∥ b)", "relative_intensity": 10, "raman_active": false, "kinetic_energy": "H 94%", "motion": "stretches O–H"}, {"frequency_cm-1": 3413, "symmetry": "Bu (⊥ b)", "relative_intensity": 77, "raman_active": false, "kinetic_energy": "H 94%", "motion": "stretches O–H"}, {"frequency_cm-1": 3490, "symmetry": "Bg", "relative_intensity": null, "raman_active": true, "kinetic_energy": "H 94%", "motion": "stretches O–H"}, {"frequency_cm-1": 3491, "symmetry": "Ag", "relative_intensity": null, "raman_active": true, "kinetic_energy": "H 94%", "motion": "stretches O–H"}, {"frequency_cm-1": 3514, "symmetry": "Au (∥ b)", "relative_intensity": 6, "raman_active": false, "kinetic_energy": "H 94%", "motion": "stretches O–H"}, {"frequency_cm-1": 3516, "symmetry": "Bu (⊥ b)", "relative_intensity": 31, "raman_active": false, "kinetic_energy": "H 94%", "motion": "stretches O–H"}, {"frequency_cm-1": 3772, "symmetry": "Ag", "relative_intensity": null, "raman_active": true, "kinetic_energy": "H 94%", "motion": "stretches O–H"}, {"frequency_cm-1": 3772, "symmetry": "Bu (⊥ b)", "relative_intensity": 0, "raman_active": false, "kinetic_energy": "H 94%", "motion": "stretches O–H"}, {"frequency_cm-1": 3777, "symmetry": "Au (∥ b)", "relative_intensity": 11, "raman_active": false, "kinetic_energy": "H 94%", "motion": "stretches O–H"}, {"frequency_cm-1": 3783, "symmetry": "Bg", "relative_intensity": null, "raman_active": true, "kinetic_energy": "H 94%", "motion": "stretches O–H"}]}, "ground_state": {"method": "r²SCAN+rVV10", "program": "dft", "energy_above_hull_meV_per_atom": 0, "magnetic_order": "none"}, "notes_on_the_results": {"notes": ["The Born charges, as means over directions and each element's atoms, are 1.04 for Na, 0.53 for H, 2.11 for B and −1.31 for O. A line's dipole needn't follow from the mean Born charges, since their principal values run from 0.27 to 1.25 for H and from −1.80 to −0.83 for O.", "The lowest vibration at Γ, at 27 cm⁻¹, is too near zero to tell whether the crystal would distort.", "The remaining notes are on the crystal's structure and ground state.", "Its volume ends 6% smaller than in the measured structure from which it began. The calculation leaves out thermal and zero-point expansion."]}, "run_times": {"this_property": ["r²SCAN+rVV10 finite-difference Γ-point phonons with their ground state (40 atoms, 32 k-points): 5.2 min on 16 vCPUs (Intel Xeon).", "r²SCAN DFPT permittivity and Born charges with their ground state (40 atoms, 32 k-points, further k-points of its own for the field's response): 20 s on 16 vCPUs (AMD EPYC).", "Together these used 88 vCPU-minutes."]}}